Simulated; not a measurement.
{"formula": "MoFeAl", "space_group": "I4mm", "property": "relaxed structure and formation energy", "method": {"name": "r²SCAN", "program": "dft", "known_error": "On magnetic metals in our tests, it missed measured formation enthalpies by 0.08 eV per atom and volumes by 2% on average. Its competing phases and elements may have used any of our builds. Put on one zero, their energies agreed within 0.13 meV per atom in nine of ten, but about one magnetic run in fifty ended in another state."}, "notes": ["A learned potential took the relaxation's first steps, and DFT finished it. No distortion of lower symmetry was looked for, except any that an order of spins or orbitals brings, so the crystal may be unstable against one.", "The hull is built from a list of measured and predicted phases of these elements, in the same method. Most of those were relaxed by a learned potential and then loosely by DFT, which in a few left the potential's cell as it was.", "In our tests the cohesive energies of 22 transition metals missed by 0.4 eV per atom on average, and a compound carries its elements' errors in proportion.", "The states at the Fermi level are averaged over about 0.1 eV.", "The formation energy is relative to bcc Mo, ferromagnetic bcc Fe and fcc Al.", "Our list of phases has no other structure of this formula, so none was compared.", "r²SCAN puts the magnetic metals Cr, Fe and Co too low in energy beside many of their compounds, so one that has been made can seem unstable, most of all where that element is among its competing phases. In our tests, the formation energies of CoSb, Co₂P, Zr₂Co, HfCo₂, FeGe, FeSi and Cr₃Si lay about 0.1 to 0.2 eV per atom above measured ones, but those of Pt's alloys with Cr or Fe (CrPt₃, FePt, FePt₃ and Fe₃Pt) lay about as far below.", "r²SCAN can give a metal moments that are too large, or that the real one lacks, and can choose the wrong order."], "values": {"formation_energy_eV_per_atom": -0.124, "energy_above_hull_meV_per_atom": 128, "cohesive_energy_eV_per_atom": 4.75, "band_gap_eV": 0.0, "states_at_fermi_level_per_eV_per_atom": 0.45, "unenhanced_sommerfeld_coefficient_mJ_per_K2_per_mol_of_atoms": 1.05, "density_g_per_cm3": 7.35, "volume_Å3_per_atom": 13.47, "magnetic_order": "antiferromagnetic", "kind_of_order_is_decided_in_this_method": true, "net_moment_μB_per_formula_unit": 0.0, "dimensions_of_bonding": 3, "is_polar": true, "nearest_neighbours_Å": {"Fe–Al": 2.52, "Mo–Fe": 2.55}, "neighbours": {"Mo": "4 Fe at 2.55 Å, 5 Al (4 at 2.75 and 1 at 3.02 Å) and 4 Mo at 2.88 Å", "Fe": "4 Al at 2.52 Å, 4 Mo at 2.55 Å and 4 Fe at 2.88 Å [distorted cuboctahedron]", "Al": "4 Fe at 2.52 Å, 5 Mo (4 at 2.75 and 1 at 3.02 Å) and 4 Al at 2.88 Å"}, "lowest_mixture_of_other_formulas": [{"formula": "Fe2Al", "space_group": "P-3m1", "share_of_atoms": 0.5, "formation_energy_eV_per_atom": -0.227, "structure_is_from": "Alexandria"}, {"formula": "Mo3Al", "space_group": "Pm-3n", "share_of_atoms": 0.413, "formation_energy_eV_per_atom": -0.257, "structure_is_from": "the Materials Project"}, {"formula": "Mo3Al8", "space_group": "C2/m", "share_of_atoms": 0.087, "formation_energy_eV_per_atom": -0.372, "structure_is_from": "the Materials Project"}], "energy_above_that_mixture_meV_per_atom": 128}, "structure": {"cell": {"a": 2.879, "c": 9.747}, "sites": [["Mo", "2a", 0, 0, 0], ["Fe", "2a", 0, 0, 0.3416], ["Al", "2a", 0, 0, 0.6898]], "relaxed_in": "r²SCAN", "before_relaxation": {"source": "a calculated one from the Alexandria database", "space_group": "I4mm", "cell": {"a": 2.864, "c": 9.701}, "sites": [["Mo", "2a", 0, 0, 0], ["Fe", "2a", 0, 0, 0.3403], ["Al", "2a", 0, 0, 0.691]]}}, "run_times": {"relaxation_and_ground_state": ["The learned potential PET-OMat, first guess at the structure, which DFT may not use (3 atoms): 13 s on 4 vCPUs (Intel Xeon).", "r²SCAN single point, 15 runs: from 3 s (3 atoms, 1,125 k-points, light settings) to 36 s (6 atoms, 1,050 k-points, spin-polarised) on 4 vCPUs (Intel Xeon), summing to 3.0 min.", "r²SCAN single point, 4 runs (spin-polarised, light settings): from 9 s (6 atoms, 576 k-points) to 48 s (12 atoms, 576 k-points) on 16 vCPUs (Intel Xeon), summing to 82 s.", "r²SCAN relaxation (3 atoms, 972 k-points, spin-polarised, 6 steps): 21 s on 4 vCPUs (Intel Xeon).", "r²SCAN relaxation, 3 runs (spin-polarised): from 10 s (6 atoms, 504 k-points, 7 steps) to 41 s (3 atoms, 6,561 k-points, 6 steps) on 16 vCPUs (Intel Xeon), summing to 65 s.", "r²SCAN single point, 3 runs (3 atoms, spin-polarised, light settings): from 11 s (972 k-points) to 26 s (1,024 k-points) on 4 vCPUs (Intel Xeon), summing to 50 s.", "r²SCAN single point with band energies (6 atoms, 1,050 k-points, bands at 456 k-points, spin-polarised): 16 s on 16 vCPUs (Intel Xeon).", "Together these used 61 vCPU-minutes."]}}